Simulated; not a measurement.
{"formula": "Ni3Pt", "space_group": "I4/mmm", "property": "orbital make-up of the electronic states", "method": {"name": "r²SCAN, with Löwdin's projections of the states", "program": "our DFT code", "known_error": "In our tests on 61 crystals, our DFT code and VASP agreed within 0.05 eV on a centre and 1 point on a share nine times in ten, but another choice of orbitals often changes a share by 10 to 60% of itself, and typically moves a centre by 0.1 eV, or by 0.3 for an early metal's d and 0.7 for a metal's p."}, "notes": ["Our DFT code projects the states on free atoms' orbitals, made orthogonal by Löwdin's method, and our own script averages over energy, so counts and shares are approximate.", "A shell's centre is the mean energy of the middle 80% of its filled states, over all its element's atoms, and its marks are the means around their 10% and 90% points. Its count includes its share of the bonds, so a formally empty shell has one too.", "Energies are from the Fermi level, and states are counted down to −12 eV. A shell may have gaps between its marks, so its centre is a mean and needn't be a level. Weight in a distant band can pull a mark far out, and the centre too.", "Densities of states are of both spins, and are converged to about 5%, except beside narrow peaks and in dips. Those at the Fermi level are averaged over about 0.1 eV, so beside a steep edge they take in its tail.", "The rest of the states lies in shells that aren't named, such as most elements' outer s, or in no orbital, as between the atoms. Most metals' empty p shells aren't projected on, so their neighbours' counts and shares take in part of that weight.", "These states are calculated without spin–orbit coupling, which would split Pt 5d.", "The remaining notes are on the crystal's structure and ground state.", "r²SCAN can give a metal moments that are too large, or that the real one lacks, and can choose the wrong order."], "structure": {"cell": {"a": 3.627, "c": 14.441}, "sites": [["Ni", "4c", 0, 0.5, 0], ["Ni", "4d", 0, 0.5, 0.25], ["Ni", "4e", 0, 0, 0.1249], ["Pt", "4e", 0, 0, 0.3748]], "relaxed_in": "r²SCAN", "starting_structure": "a calculated one from the Alexandria database"}, "values": {"filled_shells": {"Ni 3d": {"electrons_per_atom": 8.8, "centre_eV": -2.22, "lower_mark_eV": -4.5, "upper_mark_eV": -0.7}, "Pt 5d": {"electrons_per_atom": 9.0, "centre_eV": -4.04, "lower_mark_eV": -5.9, "upper_mark_eV": -1.1}}, "states_at_the_fermi_level_per_eV_per_atom": 1.24, "mean_states_per_eV_per_atom_in_ranges_from_the_fermi_level": {"−1.5 to 0 eV": 1.66, "−0.3 to 0 eV": 1.03, "0 to 0.3 eV": 1.3, "0 to 1.5 eV": 0.66}, "shares_at_the_fermi_level_percent": {"Ni 3d": 84, "Pt 5d": 10, "the rest": 7}, "states_at_the_fermi_level_per_eV_per_atom_of_its_element": {"Ni 3d": 1.38, "Pt 5d": 0.48}}, "ground_state": {"method": "r²SCAN", "program": "our DFT code", "energy_above_hull_meV_per_atom": 0, "magnetic_order": "ferromagnetic"}, "notes_on_the_results": {"notes": ["Within 1.5 eV of the Fermi level the density of states, per eV and atom and averaged over about 0.1 eV, is highest (2.51) at −1.30 eV. Within 1.5 eV of the Fermi level it is lowest (0.28) at the upper end of that range."]}, "run_times": {"this_property": ["Our DFT code, r²SCAN single point with density of states (8 atoms, 10×10×10 k-mesh, 19×19×19 k-mesh for the density of states, spin-polarised): 40 s on 16 vCPUs (AMD EPYC)."]}}